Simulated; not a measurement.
{"formula": "Nd3TaO7", "space_group": "C222_1", "property": "Pockels effect", "method": {"name": "r²SCAN perturbation theory for χ⁽²⁾, the Raman tensors, the Born charges and the vibrations at Γ, in a clamped cell at 0 K and at low optical frequency", "program": "Our DFT code, with our own scripts for combining those by Veithen, Gonze and Ghosez's formula", "known_error": "In our tests on ten bulk crystals with gaps over 1.5 eV in r²SCAN, a main entry was typically 16% from the measured one and 0.6 to 1.3 times it, but three or four times off against films of AlN and GaN, and other entries were rougher."}, "notes": ["r is in Voigt's notation, with x, y and z along a, b and c. Symmetry gives the entries that aren't listed, and all change sign in the inverted crystal.", "Each largest value is over all polarisations of the light and directions of the field. The field's sense, which isn't given, is the one that makes r positive, and its parts' signs follow that.", "A field E changes the refractive index n by −n³rE/2.", "The tests that give the known error had no compound of Nd.", "The values leave out spin–orbit coupling.", "The remaining notes are on the crystal's structure and ground state.", "Nd is calculated as trivalent, with its 4f electrons held in the core, so their moment and levels are left out. Its PAW file is pslibrary's, regenerated with an added f projector that was set by agreement with VASP.", "The gap in r²SCAN is usually too narrow, but the 4f levels that are left out, above all Pr's and Tb's, can really lie inside a wide gap, and make the real one narrower still.", "With spin–orbit coupling a gap in r²SCAN is usually too narrow, so it needn't be nearer the real one than the gap without.", "The ground state's values with spin–orbit coupling are our DFT code's without it, plus the changes that VASP finds in r²SCAN, since our DFT code can't add it with our PAW files that hold 4f electrons in the core."], "caution": "The crystal's structure or ground state is in some doubt; see the notes after the results.", "values": {"largest_r_pm_per_V": 0.59, "largest_n3r_pm_per_V": 5.31, "largest_n3r_over_the_permittivity_along_the_field_pm_per_V": 0.22, "of_the_largest_r": {"light_polarised": "at θ = 45° from z and φ = 90° from x", "field": "along a", "electrons_part_pm_per_V": 0.04, "ions_part_pm_per_V": 0.55, "clamped_permittivity_along_the_field": 23.8, "vibrations_that_give_most": [{"frequency_cm-1": 319, "part_pm_per_V": -0.38, "kinetic_energy": "85% on O and 10% on Ta"}, {"frequency_cm-1": 337, "part_pm_per_V": 0.35, "kinetic_energy": "96% on O"}, {"frequency_cm-1": 153, "part_pm_per_V": 0.33, "kinetic_energy": "45% on Nd, 28% on O and 27% on Ta"}]}, "r_pm_per_V": {"r41": 0.59, "r63": -0.21, "r52": 0.12}, "electrons_parts_pm_per_V": {"r41": 0.04, "r63": 0.03, "r52": 0.04}, "ions_parts_pm_per_V": {"r41": 0.55, "r63": -0.25, "r52": 0.08}, "refractive_indices_for_light_polarised": {"along a": 2.089, "along b": 2.099, "along c": 2.062}}, "structure": {"cell": {"a": 7.766, "b": 10.863, "c": 7.665}, "sites": [["Nd", "4a", -0.0335, 0, 0], ["Nd", "8c", 0.2326, 0.2689, 0.2588], ["Ta", "4a", 0.4985, 0, 0], ["O", "4b", 0, 0.1368, 0.25], ["O", "4b", 0, 0.442, 0.25], ["O", "4b", 0, 0.8704, 0.25], ["O", "8c", 0.1735, 0.3744, 0.5396], ["O", "8c", 0.1988, 0.3796, 0.9778]], "relaxed_in": "r²SCAN", "starting_structure": "a measured one from the Crystallography Open Database"}, "ground_state": {"method": "r²SCAN", "program": "our DFT code", "energy_above_hull_meV_per_atom": 0, "magnetic_order_without_4f_moments": "none"}, "notes_on_the_results": {"notes": ["The electrons' response keeps r²SCAN's own gap, which is about 4.1 eV on its k-mesh, though a mesh can miss the band edges. The cell is clamped, as above its acoustic resonances, so the part that a piezoelectric strain adds is left out.", "The product n³r is largest for about the same light and field as r.", "The ratio of n³r to the clamped permittivity along the field is largest for about the same light and field as r.", "The remaining notes are on the crystal's structure and ground state.", "The ground state's band edges weren't searched for again with spin–orbit coupling, so its gap with that may be too wide."]}, "run_times": {"this_property": ["Our DFT code, r²SCAN DFPT Raman tensors and χ⁽²⁾ with their ground state (22 atoms, 18 k-points, 144-point k-mesh for the field's response in a reduced basis): 20 min on 16 vCPUs (AMD EPYC).", "Our DFT code, r²SCAN DFPT Γ-point phonons, permittivity and Born charges with their ground state (22 atoms, 36 k-points, 144-point k-mesh for the field's response in a reduced basis): 1.9 min on one H100 GPU.", "Together these used 5.2 vCPU-hours and 1.9 min of an H100."]}}